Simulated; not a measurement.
{"formula": "LaRu2B2", "space_group": "Fddd", "property": "surface energy and work function", "of": {"face": "(0 1 0)", "termination": "B, with LaRu2 at 0.66 Å beneath it as cut"}, "method": {"name": "r²SCAN on a slab", "program": "dft", "known_error": "In our r²SCAN tests, work functions were 0.2 eV too low on average and up to 0.7 (37 faces of 16 crystals), and five elements' mean surface energies within 21% of measurement; compounds' are untested."}, "notes": ["The surface stress is rough: in our test on one face of a metal, it went from 0.8 to 1.9 N/m with the mesh and the thickness.", "The slab is bare and stoichiometric. A learned potential (PET-OMat) chose its cut and starting positions, from which r²SCAN relaxed it. A reconstruction may have been missed, and no other thickness was tried."], "values": {"surface_energy_J_per_m2": 2.01, "work_function_eV": 3.89, "tensile_surface_stress_averaged_over_directions_N_per_m": 2.8, "outer_atoms_move_out_from_slab_middle_A": {"B": -0.32}}, "structure": {"origin_choice": 2, "cell": {"a": 6.502, "b": 9.17, "c": 10.144}, "sites": [["La", "8a", 0.125, 0.125, 0.125], ["Ru", "16g", 0.125, 0.125, 0.4883], ["B", "16f", 0.125, 0.4471, 0.125]], "relaxed_in": "r²SCAN", "starting_structure": "a calculated one from the Open Quantum Materials Database", "slab": {"atoms": 30, "thickness_A": 13.8, "surface_cell": {"a": 6.02, "b": 6.02, "gamma": 114.7}}}, "ground_state": {"method": "r²SCAN", "program": "dft", "energy_above_hull_meV_per_atom": 0, "magnetic_order": "none"}, "notes_on_the_results": {"notes": ["The cut breaks 12.1 La–Ru (3.04 Å), 12.1 Ru–B (2.14 Å), 6.1 La–B (2.95 Å), 6.1 La–La (3.79 Å) and 6.1 Ru–Ru (2.82 Å) bonds per nm², for the two new faces together."]}, "run_times": {"this_property": ["The learned potential PET-OMat, first guess at the structure, which DFT may not use (10 atoms): 9 s on 4 vCPUs (AMD EPYC).", "The learned potential PET-OMat, screening and relaxations of candidate slabs, 3 runs (at most 112 atoms): from 55 s (1 face) to 6.1 min (13 faces) on 16 vCPUs (AMD EPYC), summing to 8.7 min.", "r²SCAN relaxation in a fixed cell, 3 runs (30 atoms, cell with vacuum): from 30 s (36 k-points, 5 steps) to 51 s (49 k-points, 5 steps) on 16 vCPUs (AMD EPYC), summing to 2.1 min.", "r²SCAN single point, 6 runs: from 22 s (10 atoms, 1,215 k-points) to 67 s (30 atoms, 90 k-points, cell with vacuum) on 16 vCPUs (AMD EPYC), summing to 4.2 min.", "Together these used 4.0 vCPU-hours.", "These runs were for 3 cuts of its faces together."]}}